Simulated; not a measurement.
{"subject": "A step of wet etching: the Si–N bond of Si(OH)₃–NHSi(OH)₃, attacked in water by water, helped by H₃PO₄, with 3 further water molecules", "context": "The cluster is a free molecule that stands for one site of silicon nitride, with no lattice to hold it. The etchant is met in hot phosphoric acid. Clusters and etchants are crossed systematically, so this needn't be a workable etch, and one step's rate isn't a film's etch rate.", "cluster_smiles": "O[Si](O)(O)[NH:2][Si:1](O)(O)O", "etchant_smiles": "[OH2:3].OP(O)(O)=O", "numbered_atoms": "1 is the centre, 2 leaves it, and 3 or an atom like it attacks. Protons on N, O, S and halogens are free to move, so the names are of the starting forms.", "total_charge": 0, "method": {"search": "A learned potential (OrbMol-v2), with a correction for the solvent that we fitted to DFT, searched at random for the complexes, intermediates and saddles, with protons passing directly or by way of the other molecules. It kept only paths on which the named etchant breaks the named bond, though a water may bind the centre too, and which leave the cluster's other bonds whole. So an attack by another of the molecules, on another bond or on a capping group may be faster. Most of that search ran on a quicker network that we taught to copy the potential, which then refined the lowest. All structures are closed shells, so no path by way of radicals, or of the solid's own electrons and holes, was searched.", "structures_and_vibrations": "B3LYP-D4 in PySCF, in a C-PCM continuum of water with SMD's radii (but at least 2 Å for metals), then converged the lowest candidates, followed each saddle downhill to both its ends by relaxations in short steps, and gave the vibrations, by differences of its forces. Its basis is def2-SVP on H to F, and def2-TZVP on heavier atoms without the main groups' f functions, with diffuse functions on N, chalcogens and halogens. Every structure, vibration and energy here is from DFT or beyond. ", "energies": "Final energies are single points by PySCF, in the def2-TZVPD basis with density fitting, in SMD's continuum of water at 25 °C, with SMD18's radii for Br and I and at least 2 Å for each metal. Elements past Kr have def2's scalar-relativistic core potentials, and there is no other relativity, no spin–orbit coupling and no counterpoise correction. The second continuum is C-PCM, with 1.2 times the van der Waals radii (1.32 Å for H, and at least 2.4 Å for metals) and no surface tensions. The values in a vacuum are on the same structures. There most ions with two or more negative charges don't bind their last electrons, which only the basis holds in. CCSD(T) is a composite estimate of its basis limit in a vacuum, with ωB97M-V's solvation energy added: Hartree–Fock in quadruple zeta, MP2's correlation extrapolated from triple and quadruple zeta (both by PySCF), and Psi4's DLPNO-CCSD(T) less its local MP2 in triple zeta, with its normal cut-offs, but for a tight one on pairs and looser ones on triples. The bases are jun-cc-pV(n+d)Z for H, B to F and Al to Cl, cc-pwCVnZ for the d block, and aug-cc-pwCVnZ less its highest diffuse shell for the heavier p block, with core potentials from Cu on. The d block's outer cores and the heavier p block's d shells are correlated, and other cores are frozen. On 14 small reactions of ours, the local approximation was 0.014 eV (0.6% of their mean size) from canonical CCSD(T) on average, and at most 0.04 eV (3%), and bound every complex a little too weakly.", "charges_and_bond_orders": "Charges, Wiberg's bond orders (both in intrinsic atomic orbitals) and frontier levels are ωB97M-V's in SMD. Atoms are numbered by their lines in that point's own structure, and angles are in degrees.", "free_energies": "A free energy adds to each method's energy the zero-point and thermal terms of a rigid rotor and harmonic oscillator, with Grimme's free-rotor entropy for soft modes, at 1 mol/L. Each state is the lowest arrangement that was found for it, with no symmetry number or entropy of conformers, so values are for one bond. Changes of conformer and of hydrogen bonds, the moves of protons away from an intermediate's centre or within the reactants' and products' complexes, and a metal's uptake of water are all taken to be fast.", "barriers_and_rates": "The barrier is the largest rise in free energy along the path, from the separate reactants, their complex, or any intermediate that is reached before that rise's top. B3LYP-D4, with estimated thermal terms, judges which minima off the path are so reached. But where such a minimum seemed deep enough to raise the barrier, and its way in lay within about 30 kJ/mol of that top, ωB97M-V at 25 °C settles it for all methods. Every method's barrier is along the path that is lowest by ωB97M-V, which needn't be its own lowest. Rates are Eyring's, with no tunnelling or recrossing. The continuum is that of pure water at 25 °C at every temperature, which is a rough stand-in for a hot or concentrated bath, and its own entropy is counted in the energy. Bringing molecules together costs a gas's entropy here, so a barrier from the separate reactants probably grows too fast with temperature, by roughly 15 kJ/mol in 100 K, and these rates give no reliable activation energy."}, "known_errors": "These calculations missed their check against measurements, in every method. On 31 measured rates of molecules in water, ωB97M-V's barriers are 13 kJ/mol (17%) off on average, which is over a hundredfold in rate. It orders 49 of 53 clearly different pairs of molecules' rates rightly, but its differences are about as far off as the measured ones are large. Against 19 etch rates of Si, Ge and their compounds, each taken as one site's barrier, it's 27 kJ/mol (30%) off, and orders only 16 of 21 clear pairs rightly, so it doesn't predict selectivities. Its 22 activation energies are 30 kJ/mol (51%) too low on average. No molecule tested an oxidation, fluoride's attack on Si, or any bond of Si or Ge but Si–O, and nothing tested HfO₂, ZrO₂, a low-k film or any III–V compound but AlN. For Si–N bonds, ωB97M-V's barriers are 38 kJ/mol (40%) too low on average against six etch rates of silicon nitride, and they wrongly make it faster than silica in dilute HF. Water's own path also runs in such a bath, so a barrier above water's doesn't mean that this etchant slows the step. In our own tests, three new searches in place of the one, with an earlier and less thorough way of following them up, moved 102 barriers by 4 kJ/mol (6%) on average, 13 of them by over 10, and by at most 26. Converging and vibrating the structures again in a triple-zeta basis on every atom moved 21 smaller cases' barriers by 1.2 kJ/mol (1.4%) on average, and by at most 4. The forces leave out the grid's response. Adding it, on a finer grid, moved 34 structures' free energies by 0.3 kJ/mol on average (0.4% of a typical barrier), and by at most 3.", "separate_reactants": {"about": "The zero of every level is the cluster alone at 1 mol/L, and the etchant together with its waters at 1 mol/L, each in the continuum.", "cluster": {"centre": "Si6", "centre's_charge": 1.92, "centre's_neighbours": [{"atoms": "Si6–N5", "group": "NH(Si), which leaves", "length_ang": 1.708, "bond_order": 0.77, "charge": -1.23, "hydrogen_bonds_accepted": 0}, {"atoms": "Si6–O7", "group": "OH", "length_ang": 1.647, "bond_order": 0.72, "charge": -0.89, "hydrogen_bonds_accepted": 1, "angle_from_the_leaving_atom": 103}, {"atoms": "Si6–O8", "group": "OH", "length_ang": 1.639, "bond_order": 0.75, "charge": -0.91, "hydrogen_bonds_accepted": 0, "angle_from_the_leaving_atom": 115}, {"atoms": "Si6–O9", "group": "OH", "length_ang": 1.639, "bond_order": 0.75, "charge": -0.91, "hydrogen_bonds_accepted": 0, "angle_from_the_leaving_atom": 114}], "highest_filled_eV": -10.229, "lowest_empty_eV": 0.48, "imaginary_modes_counted_as_real_per_cm": ["21i"]}, "etchant_with_its_waters": {"molecules": "H₃PO₄ + 4 H₂O", "highest_filled_eV": -11.133}}, "mechanism": "associative: the centre takes a new group, and the bond breaks afterwards", "lowest_path_found": [{"point": "the reactants' complex", "molecules": "Si₂H₇NO₆ + H₂PO₄⁻ + H₃O⁺ + 3 H₂O", "free_energy_at_25_C_kJ_per_mol": {"PBE0-D3(BJ)": 9.6, "r²SCAN-D4": 6.6, "LC-ωPBE-D3(BJ)": 20.0, "ωB97M-V in C-PCM": 27.0}, "energy_without_thermal_terms_by_ωB97M-V_kJ_per_mol": -58.3, "centre": "Si6", "centre's_charge": 1.91, "centre's_neighbours": [{"atoms": "Si6–N5", "group": "NH(Si), which leaves", "length_ang": 1.719, "bond_order": 0.75, "charge": -1.23, "hydrogen_bonds_accepted": 0}, {"atoms": "Si6–O7", "group": "OH", "length_ang": 1.643, "bond_order": 0.75, "charge": -0.91, "hydrogen_bonds_accepted": 0, "angle_from_the_leaving_atom": 112}, {"atoms": "Si6–O8", "group": "OH", "length_ang": 1.63, "bond_order": 0.78, "charge": -0.94, "hydrogen_bonds_accepted": 0, "angle_from_the_leaving_atom": 109}, {"atoms": "Si6–O9", "group": "OH", "length_ang": 1.644, "bond_order": 0.72, "charge": -0.9, "hydrogen_bonds_accepted": 1, "angle_from_the_leaving_atom": 113}]}, {"point": "saddle 1", "what": "Between the two ends of its descents, Si6–O16 forms.", "unstable_mode_per_cm": "136i", "that_mode_mostly_changes": ["Si6–O16"], "free_energy_at_25_C_kJ_per_mol": {"ωB97M-V": 45.1, "PBE0-D3(BJ)": 43.2, "r²SCAN-D4": 35.9, "LC-ωPBE-D3(BJ)": 46.8, "ωB97M-V in C-PCM": 54.0}, "energy_without_thermal_terms_by_ωB97M-V_kJ_per_mol": -40.3, "centre": "Si6", "centre's_charge": 1.88, "centre's_neighbours": [{"atoms": "Si6–N5", "group": "NH₂(Si), which leaves", "length_ang": 1.887, "bond_order": 0.5, "charge": -0.97, "hydrogen_bonds_accepted": 0}, {"atoms": "Si6–O7", "group": "OH", "length_ang": 1.634, "bond_order": 0.77, "charge": -0.9, "hydrogen_bonds_accepted": 0, "angle_from_the_leaving_atom": 94}, {"atoms": "Si6–O8", "group": "OH", "length_ang": 1.619, "bond_order": 0.79, "charge": -0.92, "hydrogen_bonds_accepted": 0, "angle_from_the_leaving_atom": 97}, {"atoms": "Si6–O9", "group": "OH", "length_ang": 1.625, "bond_order": 0.77, "charge": -0.91, "hydrogen_bonds_accepted": 1, "angle_from_the_leaving_atom": 95}, {"atoms": "Si6–O16", "group": "OH₂", "length_ang": 2.332, "bond_order": 0.2, "charge": -0.71, "hydrogen_bonds_accepted": 1, "angle_from_the_leaving_atom": 178}]}, {"point": "intermediate 1", "what": "an adduct", "molecules": "Si₂H₁₀NO₇⁺ + H₂PO₄⁻ + 3 H₂O", "free_energy_at_25_C_kJ_per_mol": {"ωB97M-V": 24.9, "PBE0-D3(BJ)": 21.6, "r²SCAN-D4": 15.2, "LC-ωPBE-D3(BJ)": 22.7, "ωB97M-V in C-PCM": 30.1}, "energy_without_thermal_terms_by_ωB97M-V_kJ_per_mol": -58.6, "centre": "Si6", "centre's_charge": 1.86, "centre's_neighbours": [{"atoms": "Si6–N5", "group": "NH₂(Si), which leaves", "length_ang": 1.994, "bond_order": 0.42, "charge": -0.97, "hydrogen_bonds_accepted": 0}, {"atoms": "Si6–O7", "group": "OH", "length_ang": 1.652, "bond_order": 0.74, "charge": -0.91, "hydrogen_bonds_accepted": 0, "angle_from_the_leaving_atom": 87}, {"atoms": "Si6–O8", "group": "OH", "length_ang": 1.667, "bond_order": 0.69, "charge": -0.87, "hydrogen_bonds_accepted": 1, "angle_from_the_leaving_atom": 91}, {"atoms": "Si6–O9", "group": "OH", "length_ang": 1.652, "bond_order": 0.73, "charge": -0.91, "hydrogen_bonds_accepted": 1, "angle_from_the_leaving_atom": 88}, {"atoms": "Si6–O16", "group": "OH₂", "length_ang": 1.837, "bond_order": 0.46, "charge": -0.72, "hydrogen_bonds_accepted": 0, "angle_from_the_leaving_atom": 177}], "imaginary_modes_counted_as_real_per_cm": ["40i"]}, {"point": "saddle 2", "what": "Between the two ends of its descents, Si6–N5 breaks and H32 moves from O16 to O13.", "unstable_mode_per_cm": "157i", "that_mode_mostly_changes": ["N5–Si6"], "free_energy_at_25_C_kJ_per_mol": {"ωB97M-V": 38.1, "PBE0-D3(BJ)": 34.0, "r²SCAN-D4": 25.9, "LC-ωPBE-D3(BJ)": 39.0, "ωB97M-V in C-PCM": 41.2}, "energy_without_thermal_terms_by_ωB97M-V_kJ_per_mol": -36.5, "centre": "Si6", "centre's_charge": 1.91, "centre's_neighbours": [{"atoms": "Si6–N5", "group": "NH₂(Si), which leaves", "length_ang": 2.482, "bond_order": 0.19, "charge": -1.01, "hydrogen_bonds_accepted": 0}, {"atoms": "Si6–O7", "group": "OH", "length_ang": 1.633, "bond_order": 0.77, "charge": -0.9, "hydrogen_bonds_accepted": 0, "angle_from_the_leaving_atom": 80}, {"atoms": "Si6–O8", "group": "OH", "length_ang": 1.644, "bond_order": 0.73, "charge": -0.87, "hydrogen_bonds_accepted": 1, "angle_from_the_leaving_atom": 83}, {"atoms": "Si6–O9", "group": "OH", "length_ang": 1.634, "bond_order": 0.76, "charge": -0.91, "hydrogen_bonds_accepted": 1, "angle_from_the_leaving_atom": 82}, {"atoms": "Si6–O16", "group": "OH₂", "length_ang": 1.745, "bond_order": 0.55, "charge": -0.74, "hydrogen_bonds_accepted": 0, "angle_from_the_leaving_atom": 176}], "other_changing_bonds": [{"atoms": "O13–H32", "length_ang": 1.384, "bond_order": 0.27}, {"atoms": "O16–H32", "length_ang": 1.08, "bond_order": 0.56}], "other_imaginary_modes_counted_as_real_per_cm": ["114i"]}, {"point": "the products' complex", "molecules": "SiH₆NO₃⁺ + SiH₄O₄ + H₂PO₄⁻ + 3 H₂O", "free_energy_at_25_C_kJ_per_mol": {"ωB97M-V": -38.9, "PBE0-D3(BJ)": -47.6, "r²SCAN-D4": -54.0, "LC-ωPBE-D3(BJ)": -40.5, "ωB97M-V in C-PCM": -41.0}, "energy_without_thermal_terms_by_ωB97M-V_kJ_per_mol": -119.5, "centre": "Si6", "centre's_charge": 1.93, "centre's_neighbours": [{"atoms": "Si6–N5", "group": "NH₃(Si), which leaves", "length_ang": 3.707, "bond_order": 0, "charge": -0.81, "hydrogen_bonds_accepted": 0}, {"atoms": "Si6–O7", "group": "OH", "length_ang": 1.621, "bond_order": 0.79, "charge": -0.94, "hydrogen_bonds_accepted": 0}, {"atoms": "Si6–O8", "group": "OH", "length_ang": 1.623, "bond_order": 0.79, "charge": -0.93, "hydrogen_bonds_accepted": 0}, {"atoms": "Si6–O9", "group": "OH", "length_ang": 1.647, "bond_order": 0.72, "charge": -0.92, "hydrogen_bonds_accepted": 1}, {"atoms": "Si6–O18", "group": "OH", "length_ang": 1.657, "bond_order": 0.69, "charge": -0.89, "hydrogen_bonds_accepted": 1}]}], "barrier": {"at_25_C_kJ_per_mol": {"ωB97M-V": 45.1, "PBE0-D3(BJ)": 43.2, "r²SCAN-D4": 35.9, "LC-ωPBE-D3(BJ)": 46.8, "ωB97M-V in C-PCM": 54.0}, "range_over_the_methods_kJ_per_mol": 18.1, "that_range_as_percent_of_ωB97M-V's_barrier": 40, "by_ωB97M-V_it_runs": "from the separate reactants to saddle 1", "its_parts_by_ωB97M-V_kJ_per_mol": {"energy_in_a_vacuum": -26.0, "the_continuum": -14.3, "zero_point_energy": 20.6, "thermal_enthalpy": -6.6, "minus_T_times_entropy": 71.4}, "the_same_rise_by_the_structures'_B3LYP-D4_kJ_per_mol": 35.2}, "rates": [{"celsius": 25, "barrier_by_ωB97M-V_kJ_per_mol": 45.1, "log10_of_the_rate_per_second_with_1_mol_per_L_of_etchant": {"ωB97M-V": 4.9, "PBE0-D3(BJ)": 5.2, "r²SCAN-D4": 6.5, "LC-ωPBE-D3(BJ)": 4.6, "ωB97M-V in C-PCM": 3.3}, "log10_of_the_dilute_rate_constant_from_the_separate_reactants_by_ωB97M-V_L_per_mol_s": 4.9}, {"celsius": 80, "barrier_by_ωB97M-V_kJ_per_mol": 58.3, "log10_of_the_rate_per_second_with_1_mol_per_L_of_etchant": {"ωB97M-V": 4.2, "PBE0-D3(BJ)": 4.5, "r²SCAN-D4": 5.6, "LC-ωPBE-D3(BJ)": 4.0, "ωB97M-V in C-PCM": 2.9}}, {"celsius": 160, "barrier_by_ωB97M-V_kJ_per_mol": 77.7, "log10_of_the_rate_per_second_with_1_mol_per_L_of_etchant": {"ωB97M-V": 3.6, "PBE0-D3(BJ)": 3.8, "r²SCAN-D4": 4.7, "LC-ωPBE-D3(BJ)": 3.4, "ωB97M-V in C-PCM": 2.5}}], "net_reaction": {"about": "That bond's reaction with the neutral reagent, between separate molecules in the continuum with no explicit water, each at 1 mol/L but for water, which is pure. Against eight measured equilibria, ωB97M-V's net reactions are 28 kJ/mol (109%) too favourable for the four in which HF replaces a borate's OH, and 6 (47%) off on average for the rest.", "smiles": "O + O[Si](O)(O)N[Si](O)(O)O >> N[Si](O)(O)O + O[Si](O)(O)O", "free_energy_at_25_C_kJ_per_mol": {"ωB97M-V": -41.4, "PBE0-D3(BJ)": -37.3, "r²SCAN-D4": -42.6, "LC-ωPBE-D3(BJ)": -37.7, "CCSD(T)": -40.2, "ωB97M-V in C-PCM": -44.0}, "energy_without_thermal_terms_by_ωB97M-V_kJ_per_mol": -20.2}, "other_saddles_or_held_points": {"about": "These are the structures' own B3LYP-D4 energies, with no thermal terms, above the reactants' complex. None is on the paths above.", "list": [{"between": ["intermediate 1", "an adduct"], "is_a_saddle": true, "energy_kJ_per_mol": 22.5, "changing_bonds_ang": ["O–H 1.20", "O–H 1.22"]}, {"between": ["the products' complex", "an adduct"], "is_a_saddle": true, "energy_kJ_per_mol": 23.4, "changing_bonds_ang": ["N–Si 2.39"]}]}, "starts_in_the_search": 11107, "doubts": ["Some of these results are doubtful; see the notes after them."], "series": ["Si(OH)₃ bound to N, in which what changes is the group that leaves", "M(OH)₃–NHM(OH)₃, in which what changes is the element M", "Si(OH)₃–NHSi(OH)₃ with each etchant"], "structures_ang": {"the separate cluster": ["O -0.896 0.297 1.940", "Si 0.588 0.713 1.385", "O 0.859 2.322 1.573", "O 1.784 0.120 2.341", "N 0.717 0.187 -0.244", "Si -0.351 -0.601 -1.319", "O -1.670 -0.917 -0.385", "O -0.733 0.260 -2.660", "O 0.286 -1.947 -2.003", "H -1.456 -0.188 1.298", "H 0.291 2.936 1.086", "H 1.889 -0.842 2.390", "H 1.627 0.395 -0.664", "H -2.486 -1.257 -0.782", "H -1.093 1.152 -2.542", "H 0.642 -2.630 -1.414"], "the reactants' complex": ["O -0.294 2.651 -1.842", "Si -0.101 1.026 -2.036", "O 0.213 0.576 -3.577", "O -1.550 0.361 -1.631", "N 1.197 0.476 -1.077", "Si 2.000 1.102 0.307", "O 3.012 2.343 -0.062", "O 2.849 -0.099 1.008", "O 0.970 1.720 1.429", "O 1.353 -2.344 1.266", "O -2.282 0.580 0.899", "P -1.788 -0.428 1.905", "O -0.671 0.205 2.837", "O -2.931 -0.810 2.955", "O -1.311 -1.751 1.344", "O -1.199 3.131 0.823", "O 1.073 -2.774 -1.407", "O -1.408 -2.246 -1.119", "H 0.448 3.239 -2.052", "H -0.492 0.638 -4.240", "H -1.862 0.490 -0.684", "H -1.426 -2.081 -0.086", "H 3.574 2.252 -0.846", "H 2.359 -0.946 1.173", "H 0.251 2.371 1.182", "H 0.395 -2.139 1.411", "H 1.590 -3.017 1.922", "H 1.478 -0.483 -1.301", "H 0.009 0.754 2.343", "H -3.362 -0.046 3.376", "H -1.715 2.296 0.916", "H -1.053 3.208 -0.140", "H 1.319 -2.754 -0.448", "H 1.315 -3.656 -1.731", "H -0.434 -2.522 -1.320", "H -1.525 -1.324 -1.497"], "saddle 1": ["O -0.964 -2.712 -2.685", "Si 0.495 -2.776 -1.974", "O 0.547 -3.019 -0.386", "O 1.320 -3.926 -2.764", "N 1.286 -1.173 -2.322", "Si 0.587 0.333 -1.424", "O 1.098 1.396 -2.555", "O 1.480 0.180 -0.082", "O -0.953 -0.185 -1.474", "O -2.650 0.021 0.538", "O 0.432 0.093 2.417", "P -0.399 1.334 3.041", "O -1.343 1.845 1.964", "O 0.765 2.387 3.285", "O -1.006 0.962 4.351", "O -0.250 2.250 -0.392", "O 1.804 3.416 1.069", "O -1.027 -1.929 1.467", "H -1.456 -1.897 -2.469", "H -0.071 -2.596 0.274", "H 2.114 -4.322 -2.374", "H 2.292 -1.227 -2.106", "H 1.006 2.342 -2.371", "H 1.106 0.275 0.825", "H -1.625 0.003 -0.762", "H -1.773 -1.373 1.130", "H -3.608 0.138 0.458", "H -0.130 -0.699 2.177", "H -2.306 0.743 1.133", "H 1.177 2.775 2.453", "H -0.882 2.751 -0.931", "H -0.704 2.105 0.495", "H 1.161 3.083 0.402", "H 2.641 2.978 0.849", "H -1.418 -2.572 2.078", "H 1.255 -1.005 -3.337"], "intermediate 1": ["O -0.180 -2.815 -2.063", "Si 1.319 -2.251 -1.773", "O 1.779 -2.215 -0.222", "O 2.434 -3.127 -2.563", "N 1.334 -0.543 -2.328", "Si 0.366 0.759 -1.170", "O 0.512 1.833 -2.418", "O 1.545 0.643 0.002", "O -0.903 -0.299 -1.149", "O -2.155 -0.593 1.210", "O 0.476 -0.257 3.707", "P 0.346 1.282 3.290", "O -0.828 1.433 2.329", "O 1.682 1.630 2.481", "O 0.332 2.088 4.542", "O -0.464 2.017 -0.119", "O -2.705 3.002 -1.027", "O 0.028 -2.106 1.761", "H -0.862 -2.154 -1.817", "H 1.101 -2.220 0.516", "H 2.374 -3.243 -3.524", "H 2.294 -0.200 -2.454", "H 0.216 2.741 -2.256", "H 2.020 -0.207 0.054", "H -1.496 -0.312 -0.356", "H -0.855 -1.733 1.510", "H -3.089 -0.697 1.443", "H 0.362 -0.920 2.974", "H -1.798 0.163 1.748", "H 1.670 1.292 1.543", "H -1.327 2.403 -0.472", "H -0.595 1.809 0.882", "H -2.574 3.836 -1.506", "H -3.119 2.406 -1.673", "H -0.153 -2.969 2.165", "H 0.914 -0.474 -3.264"], "saddle 2": ["O -0.122 -2.784 -2.015", "Si 1.424 -2.310 -1.767", "O 1.820 -2.132 -0.190", "O 2.441 -3.452 -2.346", "N 1.587 -0.726 -2.464", "Si 0.311 0.913 -1.106", "O 0.650 1.824 -2.418", "O 1.483 0.594 0.002", "O -0.882 -0.188 -1.299", "O -2.167 -0.697 0.980", "O 0.195 -0.318 3.675", "P 0.151 1.216 3.238", "O -0.954 1.387 2.190", "O 1.544 1.516 2.515", "O 0.063 2.041 4.471", "O -0.471 2.115 -0.111", "O -2.385 3.505 -1.108", "O -0.028 -2.193 1.726", "H -0.742 -2.040 -1.867", "H 1.123 -2.246 0.516", "H 2.453 -3.636 -3.298", "H 2.534 -0.341 -2.484", "H 0.451 2.772 -2.369", "H 1.839 -0.323 0.016", "H -1.472 -0.344 -0.512", "H -0.893 -1.843 1.397", "H -3.121 -0.820 1.099", "H 0.162 -0.992 2.943", "H -1.894 0.061 1.557", "H 1.584 1.186 1.577", "H -1.245 2.664 -0.488", "H -0.680 1.848 0.914", "H -3.249 3.069 -1.014", "H -2.487 4.363 -0.664", "H -0.221 -3.063 2.110", "H 1.200 -0.627 -3.405"], "the products' complex": ["O -1.217 -2.375 -0.862", "Si -0.114 -1.729 -1.833", "O -0.232 -0.124 -2.031", "O -0.073 -2.613 -3.193", "N 1.516 -1.915 -1.057", "Si 1.633 1.218 0.921", "O 1.677 2.185 2.220", "O 3.084 1.306 0.199", "O 1.318 -0.355 1.296", "O -2.707 0.685 -2.036", "O -3.614 0.307 2.461", "P -2.325 0.144 1.530", "O -2.033 1.654 1.108", "O -1.157 -0.406 2.311", "O -2.777 -0.664 0.341", "O 3.353 -0.046 -2.164", "O -0.028 1.336 4.114", "O 0.407 1.740 -0.065", "H -1.818 -1.758 -0.337", "H -1.171 0.240 -2.148", "H 0.513 -2.371 -3.927", "H 1.511 -1.524 -0.088", "H 1.062 1.959 2.972", "H 3.217 0.863 -0.675", "H 0.405 -0.506 1.668", "H -2.915 0.232 -1.181", "H -3.277 0.268 -2.700", "H -3.449 0.767 3.302", "H -1.153 1.776 0.659", "H 1.822 -2.894 -1.001", "H 3.017 0.436 -2.937", "H 4.263 -0.295 -2.395", "H -0.689 1.996 4.376", "H 2.256 -1.380 -1.567", "H -0.523 0.685 3.557", "H 0.217 1.159 -0.838"]}, "notes_on_the_results": {"doubts": ["For saddle 2: a further imaginary mode of 114i cm⁻¹ remained, though it was pushed along that mode and relaxed again."]}, "run_times": ["search by a learned potential (OrbMol-v2) plus a model of solvation (36 atoms): 1,178 s on 32 vCPUs (Intel Xeon).", "convergence of saddles, with the descents to their ends, by B3LYP-D4 in C-PCM water, in PySCF, 5 runs (36 atoms): 1,270 to 1,843 s each on 16 vCPUs (AMD EPYC, Intel Xeon).", "relaxation of the lowest candidates by B3LYP-D4 in C-PCM water, in PySCF, 4 runs (36 atoms): 156 to 1,594 s each on 16 vCPUs (AMD EPYC).", "vibrations by B3LYP-D4 in C-PCM water, in PySCF, 10 runs (36 atoms): 838 to 1,034 s each on 32 vCPUs (AMD EPYC, Intel Xeon).", "def2-TZVPD single points in PySCF, in four functionals in SMD water, and in ωB97M-V also in C-PCM and a vacuum, 8 runs (36 atoms): 774 to 1,218 s each on 16 vCPUs (AMD EPYC, Intel Xeon).", "search by a learned potential (OrbMol-v2) plus a model of solvation, 3 runs (16 to 20 atoms): 177 to 636 s each on 16 vCPUs (AMD EPYC, Intel Xeon).", "relaxation of the lowest candidates by B3LYP-D4 in C-PCM water, in PySCF, 3 runs (16 to 20 atoms): 146 to 183 s each on 8 vCPUs (AMD EPYC).", "vibrations by B3LYP-D4 in C-PCM water, in PySCF, 3 runs (16 to 20 atoms): 183 to 352 s each on 16 vCPUs (AMD EPYC, Intel Xeon).", "def2-TZVPD single points in PySCF, in four functionals in SMD water, and in ωB97M-V also in C-PCM and a vacuum, 6 runs (3 to 20 atoms): 18 to 464 s each on 4 vCPUs (AMD EPYC, Intel Xeon).", "search by a learned potential (OrbMol-v2) plus a model of solvation, 3 runs (3 to 10 atoms): 10 to 237 s each on 4 vCPUs (AMD EPYC).", "relaxation of the lowest candidates by B3LYP-D4 in C-PCM water, in PySCF, 3 runs (3 to 10 atoms): 17 to 100 s each on 4 vCPUs (AMD EPYC).", "vibrations by B3LYP-D4 in C-PCM water, in PySCF, 3 runs (3 to 10 atoms): 7 to 106 s each on 4 vCPUs (AMD EPYC)."]}